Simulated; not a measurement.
{"formula": "Ba3Cu2Sb4", "space_group": "C2/m", "property": "orbital make-up of the electronic states", "method": {"name": "r²SCAN+rVV10, with Löwdin's projections of the states", "program": "our DFT code", "known_error": "In our tests on 61 crystals, our DFT code and VASP agreed within 0.05 eV on a centre and 1 point on a share nine times in ten, but another choice of orbitals often changes a share by 10 to 60% of itself, and typically moves a centre by 0.1 eV, or by 0.3 for an early metal's d and 0.7 for a metal's p."}, "notes": ["Our DFT code projects the states on free atoms' orbitals, made orthogonal by Löwdin's method, and our own script averages over energy, so counts and shares are approximate.", "A shell's centre is the mean energy of the middle 80% of its filled states, over all its element's atoms, and its marks are the means around their 10% and 90% points. Its count includes its share of the bonds, so a formally empty shell has one too.", "Energies are from the Fermi level, and states are counted down to −12 eV, or −17 for Ba 5p, Sb 5s and Sb 5p. A shell may have gaps between its marks, so its centre is a mean and needn't be a level. Weight in a distant band can pull a mark far out, and the centre too.", "Densities of states are of both spins, and are converged to about 5%, except beside narrow peaks and in dips. Those at the Fermi level are averaged over about 0.1 eV, so beside a steep edge they take in its tail.", "The rest of the states lies in shells that aren't named, such as most elements' outer s, or in no orbital, as between the atoms. Most metals' empty p shells aren't projected on, so their neighbours' counts and shares take in part of that weight.", "The empty d shell of Ba is projected on for the shares, and not for the counts.", "The d shell of Ba is wide enough to take in part of the neighbours' states, so its weight at the Fermi level can be too high.", "These states are calculated without spin–orbit coupling, which would split Ba 5p and Sb 5p.", "The remaining notes are on the crystal's structure and ground state.", "The ground state's two gaps alone don't show whether spin–orbit coupling has inverted the bands."], "caution": "The crystal's structure or ground state is in some doubt; see the notes after the results.", "values": {"filled_shells": {"Ba 5p": {"electrons_per_atom": 6.0, "centre_eV": -14.02, "lower_mark_eV": -14.2, "upper_mark_eV": -13.7}, "Cu 3d": {"electrons_per_atom": 9.8, "centre_eV": -3.19, "lower_mark_eV": -3.9, "upper_mark_eV": -2.3}, "Sb 5s": {"electrons_per_atom": 1.8, "centre_eV": -9.46, "lower_mark_eV": -11.2, "upper_mark_eV": -5.8}, "Sb 5p": {"electrons_per_atom": 4.3, "centre_eV": -2.63, "lower_mark_eV": -5.4, "upper_mark_eV": -0.9}}, "states_at_the_fermi_level_per_eV_per_atom": 0.009, "mean_states_per_eV_per_atom_in_ranges_from_the_fermi_level": {"−1.5 to 0 eV": 0.48, "−0.3 to 0 eV": 0.061, "0 to 0.3 eV": 0.12, "0 to 1.5 eV": 0.48}, "shares_at_the_fermi_level_percent": {"Sb 5p": 49, "Ba 5d": 31, "Cu 3d": 6, "Sb 5s": 6, "the rest": 8}, "states_at_the_fermi_level_per_eV_per_atom_of_its_element": {"Ba 5d": 0.009, "Cu 3d": 0.003, "Sb 5s": 0.001, "Sb 5p": 0.01}}, "structure": {"cell": {"a": 12.873, "b": 4.611, "c": 9.742, "beta": 101.92}, "sites": [["Ba", "2a", 0, 0, 0], ["Ba", "4i", 0.3576, 0, 0.3426], ["Cu", "4i", 0.3752, 0, 0.7212], ["Sb", "4i", 0.0839, 0, 0.3633], ["Sb", "4i", 0.2812, 0, 0.926]], "relaxed_in": "r²SCAN+rVV10", "starting_structure": "a calculated one from the Alexandria database"}, "ground_state": {"method": "r²SCAN+rVV10", "program": "our DFT code", "energy_above_hull_meV_per_atom": 38, "magnetic_order": "none"}, "notes_on_the_results": {"notes": ["Within 1.5 eV of the Fermi level the density of states, per eV and atom and averaged over about 0.1 eV, is highest (0.99) at −1.40 eV. Within 1.5 eV of the Fermi level it is lowest (0.008) at −0.05 eV.", "The remaining notes are on the crystal's structure and ground state.", "The ground state's bands, in r²SCAN+rVV10, touch or overlap only slightly, and that functional can close a real gap."]}, "run_times": {"this_property": ["Our DFT code, r²SCAN+rVV10 single point with density of states, 2 runs (9 atoms, 147 k-points, 1,575-point k-mesh for the density of states): 52 s each on 16 vCPUs (AMD EPYC).", "Of these, the runs added for the analysis of the shells (methods run: r²SCAN+rVV10) used 14 vCPU-minutes.", "Of these, the runs added for the analysis of the Fermi level (methods run: r²SCAN+rVV10) used 14 vCPU-minutes.", "A calculation may also rest on runs that weren't added for it."]}}